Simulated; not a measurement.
{"formula": "HgCr2Se4", "space_group": "Fd-3m", "property": "relaxed structure and ground state", "method": {"name": "optB86b-vdW", "program": "VASP 6.6.1", "in_general": "The crystal is relaxed with density functional theory in VASP, a plane-wave PAW code, using optB86b-vdW, a nonlocal van der Waals functional, with spin. DFT starts from a learned potential's guess (PET-MAD or PET-OMat) where that lies near the starting structure, and from the starting structure too where the guess goes far. A few collinear magnetic orders are tried wherever a moment survives, and the relaxation keeps the starting symmetry unless such an order lowers it. All this is at 0 K, for perfectly ordered crystals, without zero-point energy, spin–orbit coupling or a Hubbard U. VASP gives the energies, forces and stresses, and our own optimiser moves the atoms and the cell, with the stress corrected for the finite cutoff.", "caveats": ["This functional's exchange is a GGA's, which makes a magnetic insulator's gap far too narrow, or closes it. In our test rev-vdW-DF2 gave NiCl₂ 1.0 eV, where HSE06 gave 4.2.", "The ground state's runs didn't search the filling of the open d or f shell, so a state of lower energy, perhaps with a gap, may have been missed."]}, "notes": ["This functional's exchange is a GGA's, which makes a magnetic insulator's gap far too narrow, or closes it. In our test rev-vdW-DF2 gave NiCl₂ 1.0 eV, where HSE06 gave 4.2."], "structure": {"origin_choice": 2, "cell": {"a": 10.81}, "sites": [["Hg", "8a", 0.125, 0.125, 0.125], ["Cr", "16d", 0.5, 0.5, 0.5], ["Se", "32e", 0.2661, 0.2661, 0.2661]], "relaxed_in": "optB86b-vdW", "starting_structure": "a calculated one from the Materials Project", "before_relaxation": {"space_group": "Fd-3m", "origin_choice": 2, "cell": {"a": 10.838}, "sites": [["Hg", "8a", 0.125, 0.125, 0.125], ["Cr", "16d", 0.5, 0.5, 0.5], ["Se", "32e", 0.2655, 0.2655, 0.2655]]}}, "values": {"volume_Å3_per_atom": 22.55, "density_g_per_cm3": 6.53, "formation_energy_eV_per_atom": -0.418, "band_gap_eV": 0.0, "magnetic_order": "ferromagnetic", "net_spin_moment_μB_per_formula_unit": 6.0, "largest_atomic_spin_moment_μB": 2.85}, "notes_on_the_results": {"notes": ["Relaxed HgCr₂Se₄: space group Fd-3m, 14 atoms in the primitive cell, 22.55 Å³ per atom, 6.53 g/cm³", "Neighbours: Hg has 4 Se at 2.64 Å [HgSe₄ tetrahedron]. Cr has 6 Se at 2.54 Å [CrSe₆ octahedron, angles 82 to 98°]. Se has 3 Cr at 2.54 Å and 1 Hg at 2.64 Å. The shortest Cr–Cr distance is 3.82 Å.", "Formation energy: −0.418 eV per atom, from β-Hg (space group I4/mmm; optB86b-vdW puts this form 20 meV per atom lower than α-Hg), antiferromagnetic bcc Cr (space group Im-3m) and trigonal Se (space group P3_121).", "Magnetism: ferromagnetic, with a net moment of 6.00 μB per formula unit (μ₀M = 0.443 T). The moments within atomic spheres, whose radii are about 0.4 of each atom's shortest bond and so grow with it, are Cr 2.85, Se −0.08 μB.", "This is the lowest state found from six collinear starts. On the structure relaxed from parallel spins, rougher runs with fewer k-points give the states these energies in meV per Cr, by the share of Cr–Cr pairs that are opposed: parallel, 0; 1/4 at 3.82 Å and half at 6.62 Å, +15.5; 1/3 at 3.82 Å and 2/3 at 6.62 Å, +18.8; 2/3 at 3.82 Å and 1/3 at 6.62 Å, +52. With each relaxed and with the full k-points, the best other state lies 15.2 meV per Cr higher. The gap depends on that small lead: on the k-points of the final runs in optB86b-vdW, the opposed order at +15.2 meV per Cr has a gap of about 0.3 eV, where this one has none. The list leaves out further states, from +64 up.", "Band gap (optB86b-vdW): none, as the valence and conduction bands overlap, by at least 0.05 eV. The density of states at the Fermi level, averaged over about 0.1 eV, is 0.03 per eV per atom. Its spin polarisation is 57%, in favour of the majority spin. It only just counts as a half-metal: the majority spin has a gap of 0.34 eV, with the Fermi level 0.12 eV above the gap's lower edge. But the average reaches an edge of that gap, so the polarisation isn't a half-metal's 100% in the other spin, and the crystal may only be near one."]}, "run_times": {"this_calculation": ["VASP, optB86b-vdW single point, 7 runs (14 atoms): from 58 s (16 k-points, spin-polarised, light settings) to 5.3 min (6×6×6 k-mesh, spin-polarised) on 16 vCPUs (AMD EPYC), summing to 18 min.", "VASP, optB86b-vdW single point, 4 runs (28 atoms, spin-polarised): from 5.2 min (54 k-points, light settings) to 15 min (108 k-points) on 32 vCPUs, summing to 33 min.", "The learned potential PET-OMat, finite-difference Hessian to precondition DFT's relaxation, 2 runs: 7 s (14 atoms) and 13 s (28 atoms) on 4 vCPUs (AMD EPYC).", "VASP, optB86b-vdW relaxation (14 atoms, 4×4×4 k-mesh, spin-polarised, 3 steps): 7.5 min on 16 vCPUs (AMD EPYC).", "VASP, optB86b-vdW relaxation (28 atoms, 25 k-points, spin-polarised, 3 steps): 13 min on 32 vCPUs (AMD EPYC).", "VASP, optB86b-vdW single point with band energies (14 atoms, 6×6×6 k-mesh, bands at 119 k-points, spin-polarised): 24 min on 16 vCPUs (AMD EPYC).", "Together these used 38 vCPU-hours."]}}